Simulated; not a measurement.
{"subject": "Diffusion of one Ni adatom on monolayer MoS₂", "series": ["Adatoms on monolayer MoS₂, in which the adatom changes", "Ni adatoms on free-standing monolayers, in which the monolayer changes"], "substrate": "The cell has Mo₁₆S₃₂ and one adatom, in 12.69 × 12.69 Å at 60°, and is 18.6 Å high. The sheet is free-standing, with no atom held, and its unstrained r²SCAN+rVV10 lattice constant is 3.172 Å. The clean slab was relaxed in each semilocal method, also from one random shake, which found nothing lower by over 0.02 eV.", "method": {"r²SCAN+rVV10": "Plane-wave PAW in the DFT code, with a cutoff of 510 eV (the middle of a smooth one), 2 × 2 k-points centred on Γ, Gaussian smearing of 0.01 eV extrapolated to zero, and a dipole correction. Spin is collinear, with a free moment. Each site and saddle is converged to 0.03 eV/Å on DFT's own forces, and each saddle's DFT curvature along its path is negative or nearly zero, unless a doubt says otherwise. Forces had an SCF tolerance of 1e-6 eV an atom, which is looser than the default. Each energy had the default, and the program's search for lower electronic states.", "rev-vdW-DF2": "Converged in the same way at its own lattice constant (-0.1%), with a cutoff of 420 eV. Its points began at r²SCAN+rVV10's, and it had no search of its own for other sites or paths.", "PBEsol": "Converged in the same way at its own lattice constant (-1.0%), with a cutoff of 420 eV. Its points began at r²SCAN+rVV10's, and it had no search of its own for other sites or paths.", "HSE06+D3(BJ)": "Single points on r²SCAN+rVV10's structures, at 420 eV, with the search for lower electronic states. D3 has its published weights, under which its coefficients can jump along a path, so the barriers are HSE06's without it. Only each route's highest saddle was repeated.", "search": "The learned potential PET-OMat-S v1.0.0 and then PET-OMAD-S v1.0.0, corrected to this case's 11 r²SCAN+rVV10 points, proposed the structures. From 6 unlike places it found 2 sites and traced 2 paths between sites. Exchange with the surface's atoms isn't covered. Every energy here is DFT's, but which sites a saddle joins, and the stability of each point in other directions, rest on that corrected potential.", "left_out": "The energies have no zero-point or thermal part, and no spin–orbit coupling. The cell is neutral, and the surface has no defects but those named."}, "known_errors": ["Against 87 measured barriers on flat faces, mostly of metals, r²SCAN+rVV10's median error is 26% (0.08 eV), more often too high than too low, which misses our mark of 20%. Between cases that share an adatom or a substrate and differ by over 0.1 eV, it has the right order in 169 of 186 pairs, with a mean error of 47% of the mean difference. The measurements have errors too, and those of different laboratories sometimes differ severalfold. Only 9 of them aren't on metals (Ge(001), Si(001), TiO2(110), graphene), and there the median error is 31% (0.09 eV), or 26% in PBEsol.", "Against 26 measured adsorption energies of metal atoms, nearly all on metals, r²SCAN+rVV10's median error is 26% (0.53 eV; always guessing the measured median gives 15%), and it binds too strongly in 21. That misses our mark of 10%.", "A harder search from other starts, begun on another potential, was made for 10 random cases of this sort. It changed 1 of 8 barriers by over 0.03 eV (+0.03 eV), and 1 more had a value in only one of the searches. Rearranged structures are only met by chance, and it met one over 0.1 eV below the usual search's lowest in none of those cases. In one its lowest site was 0.4 eV (15%) higher.", "In 5 random cases on sheets, a wider cell changed barriers by a mean of 0.01 eV (2% of their mean size) and at most 0.02 eV, and adsorption energies by a mean of 0.03 eV (1% of their mean size) and at most 0.08 eV. In 1 case the larger cell gave no barrier."], "meanings": "An adsorption energy is from the clean slab and the free atom, and is negative where the atom binds. A barrier for hopping is the highest saddle on the lowest route that was found from the adatom's lowest site to a copy of it, less that site's energy. A structure counts as rearranged, and not as a site, if an atom of the slab has left its place, or if the adatom lies over 2 Å below where it would touch the slab from above (by covalent radii).", "doubts": ["Some of these results are doubtful; see the notes after them."], "energies_eV": {"barrier for hopping, in the easiest direction": {"r²SCAN+rVV10": 0.907, "rev-vdW-DF2": 0.829, "PBEsol": 0.912, "HSE06": 0.783}, "adsorption energy": {"r²SCAN+rVV10": -3.271, "rev-vdW-DF2": -3.424, "PBEsol": -4.042, "HSE06+D3(BJ)": -2.423}}, "agreement_between_methods": ["The barrier for hopping spans 0.129 eV among these 4 methods, or 15% of their mean size.", "The adsorption energy spans 1.619 eV among these 4 methods, or 49% of their mean size.", "They agree on the sign of each energy that more than one of them gives."], "rates_per_second": {"about": "At 25, 100, 250 and 400 °C, for crossing one copy of that saddle from the site that its barrier counts from, by transition-state theory with no tunnelling or recrossing. Every method takes r²SCAN+rVV10's prefactors, which treat the adatom alone, on a held slab, as a quantum harmonic oscillator. The prefactors haven't been checked against measurements, and an error of 0.1 eV in a barrier changes a rate 49-fold at 25 °C and 5.6-fold at 400 °C.", "hopping, in the easiest direction": {"prefactor": "5.5e12, 5.5e12, 5.4e12, 5.4e12 (from vibrations of 6.2, 6.2 and 7.3 THz at the site, and 6.3 and 8.2 THz across the saddle)", "r²SCAN+rVV10": "2.6e-3, 3.1e0, 9.9e3, 8.8e5", "rev-vdW-DF2": "5.4e-2, 3.5e1, 5.6e4, 3.4e6", "PBEsol": "2.1e-3, 2.6e0, 8.9e3, 8.0e5", "HSE06": "3.2e-1, 1.5e2, 1.6e5, 7.4e6", "fastest_over_slowest": "1.5e2, 55, 17, 9.2"}}, "routes_in_r²SCAN+rVV10": {"barrier for hopping, in the easiest direction": "Routes of this height span the whole plane. On the corrected potential one of them has 2 moves, of 1.9 and 1.9 Å, and advances by (1.6, 2.8) Å."}, "sites_and_saddles_in_r²SCAN+rVV10": {"lowest site": {"place": "the site above Mo", "nearest_neighbours_A": "3 S at 2.10, 1 Mo at 2.53", "height_over_the_clean_slab's_outermost_atom_A": 0.96, "most_displaced_atom_of_the_slab": "S, by 0.08 Å", "adatom's_Bader_charge_e": 0.41, "adatom's_Hirshfeld_moment_muB": 0.0, "highest_filled_and_lowest_empty_level_at_the_sampled_k_points_from_the_vacuum_eV": {"r²SCAN+rVV10": [-5.65, -3.93], "HSE06+D3(BJ)": [-5.98, -3.76]}, "atoms_around_the_adatom_A": "Ni 0.00 0.00 0.00; S -1.64 0.95 -0.91; S 0.00 -1.89 -0.91; S 1.64 0.95 -0.91; Mo 0.00 0.00 -2.53; S -3.18 -1.83 -0.96; S 0.00 3.67 -0.96; S 3.18 -1.83 -0.96; Mo -3.18 -0.01 -2.51; Mo -1.59 2.76 -2.51; Mo -1.60 -2.75 -2.51; Mo 1.60 -2.75 -2.51; Mo 1.59 2.76 -2.51; Mo 3.18 -0.01 -2.51"}, "saddle of the hop": {"energy_over_the_lowest_site_eV": 0.907, "place": "0.7 Å from a hexagon's centre", "nearest_neighbours_A": "2 S at 2.02, 1 S at 2.71, 1 Mo at 2.77", "height_over_the_clean_slab's_outermost_atom_A": 1.06, "most_displaced_atom_of_the_slab": "S, by 0.17 Å", "adatom's_Bader_charge_e": 0.41, "adatom's_Hirshfeld_moment_muB": 0.0, "highest_filled_and_lowest_empty_level_at_the_sampled_k_points_from_the_vacuum_eV": {"r²SCAN+rVV10": [-5.37, -3.96], "HSE06+D3(BJ)": [-5.8, -3.79]}, "adatom's_rough_share_of_the_motion_along_the_path": 0.92, "atoms_around_the_adatom_A": "Ni 0.00 0.00 0.00; S -1.74 -0.16 -1.01; S 1.74 -0.16 -1.01; S 0.00 2.51 -1.03; Mo 0.00 -1.08 -2.55; S 0.00 -2.94 -1.03; Mo -1.62 1.64 -2.60; Mo 1.62 1.64 -2.60"}, "other site 1": {"energy_over_the_lowest_site_eV": 0.319, "place": "a hexagon's centre", "nearest_neighbours_A": "3 S at 2.05, 3 Mo at 2.82", "height_over_the_clean_slab's_outermost_atom_A": 0.63, "most_displaced_atom_of_the_slab": "S, by 0.18 Å", "adatom's_Bader_charge_e": 0.39, "adatom's_Hirshfeld_moment_muB": 0.0, "highest_filled_and_lowest_empty_level_at_the_sampled_k_points_from_the_vacuum_eV": {"r²SCAN+rVV10": [-5.79, -4.06]}, "atoms_around_the_adatom_A": "Ni 0.00 0.00 0.00; S 1.71 -0.99 -0.53; S 0.00 1.98 -0.53; S -1.72 -0.99 -0.53; Mo 0.00 -1.85 -2.13; Mo 1.60 0.92 -2.13; Mo -1.60 0.92 -2.13; S 0.00 -3.70 -0.62; S 3.20 1.85 -0.62; S -3.20 1.85 -0.62; S 1.57 -0.91 -3.68; S -1.57 -0.91 -3.68; S 0.00 1.81 -3.68"}}, "clean_surface": {"band_edges_on_a_Γ_centred_3x3_mesh_from_the_vacuum_eV": {"r²SCAN+rVV10": [-6.16, -4.39], "HSE06+D3(BJ)": [-6.38, -4.23]}, "the_same_at_the_k_points_of_the_adatom's_runs,_which_can_miss_the_edges": {"r²SCAN+rVV10": [-6.16, -4.2], "HSE06+D3(BJ)": [-6.42, -4.01]}}, "free_atom": {"moment_muB": {"r²SCAN+rVV10": 2.0, "rev-vdW-DF2": 2.0, "PBEsol": 2.0, "HSE06+D3(BJ)": 2.0}}, "notes_on_the_results": {"doubts": ["For the free atom, the program warned in rev-vdW-DF2 of unfinished search.", "For the lowest site, the program warned in HSE06+D3(BJ) that D3's coefficients switch near this geometry, which affects the adsorption energy."]}, "run_times": ["r²SCAN+rVV10 scan of a sheet's lattice constant in the DFT code (3 atoms): 13 s on 8 vCPUs (AMD EPYC).", "r²SCAN+rVV10 relaxation of a clean slab (48 atoms): 111 s on 16 vCPUs (AMD EPYC).", "search for sites and paths on the learned potential PET-OMat-S v1.0.0 (49 atoms): 51 s on 8 vCPUs (Intel Xeon).", "r²SCAN+rVV10 single points that steer the search in the DFT code, 2 runs (49 atoms): 167 to 205 s each on 16 vCPUs (AMD EPYC 9755, Intel Xeon).", "search for sites and paths on the learned potential PET-OMAD-S v1.0.0, corrected to the DFT points so far, 2 runs (49 atoms): 65 to 82 s each on 8 vCPUs (AMD EPYC).", "r²SCAN+rVV10 points that settle a minimum, and its search for lower states, in the DFT code, 2 runs (49 atoms): 432 to 461 s each on 16 vCPUs (AMD EPYC 9755, Intel Xeon 6975P-C).", "r²SCAN+rVV10 points that settle a saddle, and its search for lower states, in the DFT code (49 atoms): 549 s on 16 vCPUs (Intel Xeon).", "r²SCAN+rVV10 single point of a clean slab, with the search for lower states, in the DFT code (48 atoms): 118 s on 16 vCPUs (AMD EPYC).", "r²SCAN+rVV10 states of a free atom in the DFT code (1 atoms): 150 s on 8 vCPUs (AMD EPYC).", "r²SCAN+rVV10 single point of a clean slab, for its band edges, in the DFT code (48 atoms): 6 s on one H200.", "r²SCAN+rVV10 single points for the adatom's vibrations in the DFT code, 2 runs (49 atoms): 87 to 115 s each on 16 vCPUs (AMD EPYC).", "rev-vdW-DF2 scan of a sheet's lattice constant in the DFT code (3 atoms): 16 s on 8 vCPUs (AMD EPYC).", "rev-vdW-DF2 relaxation of a clean slab, 2 runs (48 atoms): 12 to 43 s each on 16 vCPUs (AMD EPYC).", "rev-vdW-DF2 single point of a clean slab, with the search for lower states, in the DFT code (48 atoms): 37 s on 16 vCPUs (AMD EPYC).", "rev-vdW-DF2 states of a free atom in the DFT code (1 atoms): 288 s on 8 vCPUs (AMD EPYC).", "rev-vdW-DF2 points that settle a minimum, and its search for lower states, in the DFT code (49 atoms): 93 s on 16 vCPUs (Intel Xeon).", "rev-vdW-DF2 points that settle a saddle, and its search for lower states, in the DFT code (49 atoms): 195 s on 16 vCPUs (Intel Xeon).", "PBEsol scan of a sheet's lattice constant in the DFT code (3 atoms): 12 s on 8 vCPUs (AMD EPYC).", "PBEsol relaxation of a clean slab, 2 runs (48 atoms): 7 to 41 s each on 16 vCPUs (AMD EPYC).", "PBEsol single point of a clean slab, with the search for lower states, in the DFT code (48 atoms): 29 s on 16 vCPUs (AMD EPYC).", "PBEsol states of a free atom in the DFT code (1 atoms): 58 s on 8 vCPUs (AMD EPYC).", "PBEsol points that settle a minimum, and its search for lower states, in the DFT code (49 atoms): 49 s on 16 vCPUs (AMD EPYC).", "PBEsol points that settle a saddle, and its search for lower states, in the DFT code (49 atoms): 75 s on 16 vCPUs (AMD EPYC).", "HSE06+D3(BJ) single point of a clean slab, with the search for lower states, in the DFT code (48 atoms): 26 s on one H100.", "HSE06+D3(BJ) states of a free atom in the DFT code (1 atoms): 130 s on 8 vCPUs (AMD EPYC).", "HSE06+D3(BJ) single point of a clean slab, for its band edges, in the DFT code (48 atoms): 9 s on one H100.", "HSE06+D3(BJ) single points, with the search for lower states, in the DFT code (49 atoms): 1,584 s on 32 vCPUs (AMD EPYC 9755)."]}